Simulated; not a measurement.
{"formula": "Cu3SnBr2F6", "space_group": "C2/m", "property": "relaxed structure and formation energy", "method": {"name": "r²SCAN", "program": "dft", "known_error": "On oxides and halides in our tests, it missed measured formation enthalpies by 0.07 eV per atom and volumes by 1% on average. Its competing phases and elements may have used any of our builds. Put on one zero, their energies agreed within 0.13 meV per atom in nine of ten, but about one magnetic run in fifty ended in another state."}, "notes": ["DFT took every step of the relaxation. No distortion of lower symmetry was looked for, except any that an order of spins or orbitals brings, so the crystal may be unstable against one.", "The values with spin–orbit coupling rest on a further run, with no atom moved and the spins started along c. All the others leave it out.", "The hull is built from a list of measured and predicted phases of these elements, in the same method. Most of those were relaxed by a learned potential and then loosely by DFT, which in a few left the potential's cell as it was.", "In our tests the cohesive energies of 22 transition metals missed by 0.4 eV per atom on average, and a compound carries its elements' errors in proportion.", "The states at the Fermi level are averaged over about 0.1 eV.", "A label such as Cu1 counts that element's sites, in the structure's order.", "Our list of phases has no other structure of this formula, so none was compared.", "r²SCAN binds monovalent Cu in halides too weakly against divalent Cu and the metal, by 0.3 to 0.5 eV for each Cu atom in our tests against measurement. So it makes the real CuCl, CuBr and CuI unstable, and halides with less Cu too stable.", "Without a U, r²SCAN can turn an insulating oxide or halide with moments into a metal.", "r²SCAN can give a metal moments that are too large, or that the real one lacks, and can choose the wrong order."], "caution": "Some of these results are doubtful; see the notes after them.", "values": {"formation_energy_eV_per_atom": -1.653, "energy_above_hull_meV_per_atom": 57, "cohesive_energy_eV_per_atom": 3.56, "band_gap_eV": 0.0, "states_at_fermi_level_per_eV_per_atom": 0.34, "unenhanced_sommerfeld_coefficient_mJ_per_K2_per_mol_of_atoms": 0.8, "density_g_per_cm3": 4.29, "volume_Å3_per_atom": 18.81, "magnetic_order": "ferromagnetic", "kind_of_order_is_decided_in_this_method": false, "net_moment_μB_per_formula_unit": 1.0, "formation_energy_with_spin_orbit_eV_per_atom": -1.65, "band_gap_with_spin_orbit_eV": 0.0, "states_at_fermi_level_with_spin_orbit_per_eV_per_atom": 0.34, "dimensions_of_bonding": 3, "is_polar": false, "nearest_neighbours_Å": {"Cu–F": 1.95, "Sn–F": 1.95, "Cu–Br": 2.29}, "neighbours": {"Cu1": "4 F at 1.95 Å and 2 Br at 2.96 Å [CuF₄Br₂ octahedron, angles 81 to 99°]", "Cu2": "2 Br at 2.29 Å, 2 F at 2.46 Å and 2 Cu at 2.79 Å", "Sn": "6 F (2 at 1.95 and 4 at 1.99 Å) [SnF₆ octahedron]", "Br": "3 Cu (2 at 2.29 and 1 at 2.96 Å, the nearest two 75° apart)", "F1": "1 Sn at 1.95 Å and 2 Cu at 2.46 Å", "F2": "1 Cu at 1.95 Å and 1 Sn at 1.99 Å (Cu–F–Sn 151°)"}, "shortest_distances_of_other_pairs_Å": {"Cu–Sn": 3.83}, "lowest_mixture_of_other_formulas": [{"formula": "CuSnF6", "space_group": "P-1", "share_of_atoms": 0.667, "formation_energy_eV_per_atom": -2.376, "structure_is_from": "the Materials Project"}, {"formula": "Cu3Br4", "space_group": "P-43m", "share_of_atoms": 0.292, "formation_energy_eV_per_atom": -0.432, "structure_is_from": "OQMD"}, {"formula": "Cu", "share_of_atoms": 0.042}], "energy_above_that_mixture_meV_per_atom": 57}, "structure": {"cell": {"a": 15.668, "b": 5.59, "c": 5.224, "beta": 99.36}, "sites": [["Cu", "2a", 0, 0, 0], ["Cu", "4f", 0.25, 0.25, 0.5], ["Sn", "2d", 0, 0.5, 0.5], ["Br", "4i", 0.1893, 0, 0.1744], ["F", "4i", 0.3811, 0, 0.5653], ["F", "8j", 0.0314, 0.2464, 0.7675]], "relaxed_in": "r²SCAN", "before_relaxation": {"source": "a calculated one from the Alexandria database", "space_group": "C2/m", "cell": {"a": 14.411, "b": 5.91, "c": 5.044, "beta": 94.2}, "sites": [["Cu", "2a", 0, 0, 0], ["Cu", "4f", 0.25, 0.25, 0.5], ["Sn", "2d", 0, 0.5, 0.5], ["Br", "4i", 0.1948, 0, 0.1743], ["F", "4i", 0.3737, 0, 0.638], ["F", "8j", 0.043, 0.2517, 0.7581]]}}, "notes_on_the_results": {"notes": ["The crystal's relaxation moved far from the starting structure.", "Through its 2 Br and 4 F, Cu1 shares corners with 4 Cu (Cu–Br–Cu 120°) and 4 Sn. Through its 2 Br and 2 F, Cu2 shares edges with 2 Cu, and corners with 2 Cu (Cu–Br–Cu 120°) and 2 Sn. Through its 6 F, Sn shares corners with 8 Cu.", "Started from a learned potential's guess instead, DFT relaxes the crystal into another form, which isn't clearly lower.", "The formation energy is relative to fcc Cu, grey Sn, solid Br₂ and F₂ molecules.", "The magnetic order is undecided, since the lowest states are too close to rank with confidence.", "Its Fermi level lies about 0.3 eV below a gap of about 1.6 eV, with 1 hole between them for every 12 atoms."]}, "run_times": {"relaxation_and_ground_state": ["The learned potential PET-MAD, first guess at the structure, which DFT may not use (12 atoms): 18 s on 4 vCPUs (AMD EPYC).", "r²SCAN single point, 17 runs (12 atoms): from 11 s (84 k-points, light settings) to 43 s (98 k-points, spin-polarised, light settings) on 4 vCPUs (Intel Xeon), summing to 7.9 min.", "r²SCAN single point, 29 runs (spin-polarised): from 9 s (12 atoms, 144 k-points, light settings) to 5.4 min (48 atoms, 120 k-points) on 16 vCPUs (Intel Xeon), summing to 21 min.", "r²SCAN relaxation, 6 runs (spin-polarised): from 19 s (12 atoms, 75 k-points, 5 steps) to 94 s (24 atoms, 108 k-points, 11 steps) on 16 vCPUs (Intel Xeon), summing to 4.8 min.", "r²SCAN single point with band energies, 2 runs (12 atoms, 480 k-points, spin-polarised): 28 s (bands at 21 k-points) and 39 s (bands at 300 k-points) on 16 vCPUs (Intel Xeon).", "r²SCAN single point with density of states (12 atoms, 90 k-points, 720-point k-mesh for the density of states, spin-polarised): 26 s on 16 vCPUs (Intel Xeon).", "r²SCAN+SOC single point with density of states (12 atoms, 90 k-points, 720-point k-mesh for the density of states): 71 s on 16 vCPUs (Intel Xeon).", "Together these used 8.2 vCPU-hours."]}}